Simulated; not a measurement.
{"formula": "MnPt3", "space_group": "I4/mmm", "property": "electric field gradients and quadrupole couplings", "method": {"name": "r²SCAN", "program": "dft", "known_error": "These runs use the DFT code's usual PAW data, as the ground state did."}, "notes": ["The gradients are for atoms at rest. Vzz is the tensor's principal value of largest size. A coupling is the size of eQVzz/h, for the isotope's tabulated quadrupole moment Q (Stone, IAEA, INDC(NDS)-0833, 2021). A site's number counts its element's sites in the structure's order.", "Spin–orbit coupling is left out, which can move the gradients at and beside Pt. In our tests it moved some heavy elements' by next to nothing, and Bi's in Bi₂Se₃ by over half.", "The gradients are those of the magnetic state, whose order, uneven filling of the orbitals or slight distortion can give a site a gradient or an asymmetry that the structure's symmetry forbids. Where it makes a site's atoms differ, the largest is given. An NQR line leaves out the hyperfine field of that order, which would split it.", "The remaining notes are on the crystal's structure and ground state.", "r²SCAN can give a metal moments that are too large, or that the real one lacks, and can choose the wrong order."], "caution": "Some of these results are doubtful; see the notes after them.", "structure": {"cell": {"a": 3.916, "c": 15.664}, "sites": [["Mn", "4e", 0, 0, 0.1251], ["Pt", "4c", 0, 0.5, 0], ["Pt", "4d", 0, 0.5, 0.25], ["Pt", "4e", 0, 0, 0.3758]], "relaxed_in": "r²SCAN", "starting_structure": "a calculated one from the Alexandria database"}, "values": {"sites": {"Mn": {"Vzz_1e21_V_per_m2": 0.11, "asymmetry": 0.0, "isotope": "55Mn", "quadrupole_coupling_size_MHz": 0.896, "highest_NQR_line_MHz": 0.269}, "Pt1": {"Vzz_1e21_V_per_m2": -2.6, "asymmetry": 0.22, "Vzz_axis": "at right angles to c"}, "Pt2": {"Vzz_1e21_V_per_m2": 2.87, "asymmetry": 0.0, "Vzz_axis": "along c"}, "Pt3": {"Vzz_1e21_V_per_m2": -3.76, "asymmetry": 0.0, "Vzz_axis": "along c"}}}, "ground_state": {"method": "r²SCAN", "program": "dft", "energy_above_hull_meV_per_atom": 22, "magnetic_order": "antiferromagnetic"}, "notes_on_the_results": {"notes": ["At Pt1, a coarser mesh of k-points changes the gradient by 5%.", "By Löwdin's projections in the DFT code, Pt1's d orbitals hold 9.02 electrons, and dxy + dx²−y² − (dxz + dyz)/2 − dz² is +0.11, with z along the axis of Vzz; Pt2's d orbitals hold 9.04 electrons, and dxy + dx²−y² − (dxz + dyz)/2 − dz² is −0.04, with z along the axis of Vzz; Pt3's d orbitals hold 9.03 electrons, and dxy + dx²−y² − (dxz + dyz)/2 − dz² is +0.08, with z along the axis of Vzz. These counts move charge from anions to cations, so they compare only between sites with like neighbours, and to about 0.03 electron. A positive imbalance makes Vzz more positive, but uneven p orbitals, which aren't counted, often outweigh it.", "The gradient at Pt1, Pt2 and Pt3 is what is left of large parts that cancel.", "At Mn, a coarser mesh of k-points may change the gradient by up to a quarter, or by 0.04 × 10²¹ V/m² where it is small.", "We haven't compared a gradient at Pt1, Pt2 and Pt3 with measurement, so the known error doesn't cover it.", "The remaining notes are on the crystal's structure and ground state.", "The crystal lies 22 meV per atom above another structure of this formula, a measured one (COD 1523341) in space group Pm-3m."]}, "run_times": {"this_property": ["r²SCAN single point with electric field gradients (16 atoms, 768 k-points, spin-polarised): 2.5 min on 16 vCPUs (Intel Xeon).", "r²SCAN single point with electric field gradients on a coarser k-mesh as a check (16 atoms, 392 k-points, spin-polarised): 4.8 min on 4 vCPUs (Intel Xeon).", "r²SCAN single point (16 atoms, 392 k-points, spin-polarised): 38 s on 16 vCPUs (AMD EPYC).", "Together these used 69 vCPU-minutes."]}}